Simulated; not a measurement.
{"formula": "Zr2IrAu", "space_group": "Amm2", "property": "Mössbauer parameters", "of": {"nucleus": "193Ir"}, "method": {"name": "r²SCAN", "program": "dft", "known_error": "These runs use's own PAW data, which differ from the ground state's."}, "notes": ["Spin–orbit coupling is left out, which can move the gradients at and beside Ir and Au. In our tests it moved some heavy elements' by next to nothing, and Bi's in Bi₂Se₃ by over half."], "structure": {"cell": {"a": 4.343, "b": 3.405, "c": 10.467}, "sites": [["Zr", "2a", 0, 0, 0], ["Zr", "2b", 0.5, 0, 0.288], ["Ir", "2a", 0, 0, 0.7433], ["Au", "2b", 0.5, 0, 0.5595]], "relaxed_in": "r²SCAN", "starting_structure": "a calculated one from the Alexandria database"}, "values": {"sites": {"Ir": {"isomer_shift_mm_per_s": 1.79, "quadrupole_splitting_mm_per_s": 3.51, "Vzz_1e21_V_per_m2": 21.7, "asymmetry": 0.54, "Vzz_axis": "along b"}}}, "ground_state": {"method": "r²SCAN", "program": "dft", "energy_above_hull_meV_per_atom": 0, "magnetic_order": "none"}, "notes_on_the_results": {"notes": ["The parameters are for atoms at rest. Velocities are for the γ ray of 73 keV. The splitting has the sign of eQVzz, for the ground level's tabulated quadrupole moment Q of +751 mb (Stone, IAEA, INDC(NDS)-0833, 2021).", "By Löwdin's projections in the DFT code, Ir's d orbitals hold 8.04 electrons, and dxy + dx²−y² − (dxz + dyz)/2 − dz² is −0.06, with z along the axis of Vzz. These counts move charge from anions to cations, so they compare only between sites with like neighbours, and to about 0.03 electron. A positive imbalance makes Vzz more positive, but uneven p orbitals, which aren't counted, often outweigh it.", "The isomer shift is against Ir metal, from the density at the nucleus by a straight line that is fitted to the measured shifts of 7 sites. So few sites make the known error itself unsure, and five of them are complex ions, which we calculated in salts of our own choice."]}, "run_times": {"this_property": ["r²SCAN single point with electric field gradients (4 atoms, 13,056 k-points): 1.8 min on 16 vCPUs (Intel Xeon).", "r²SCAN single point with electric field gradients on a coarser k-mesh as a check (4 atoms, 4,992 k-points): 5.9 min on 4 vCPUs (Intel Xeon).", "r²SCAN single point (4 atoms, 3,000 k-points): 53 s on 4 vCPUs (AMD EPYC).", "Together these used 56 vCPU-minutes."]}}